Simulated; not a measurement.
{"formula": "BaSrTcO4", "space_group": "I4mm", "property": "relaxed structure and formation energy", "method": {"name": "r²SCAN", "program": "dft", "known_error": "On oxides and halides in our tests, it missed measured formation enthalpies by 0.07 eV per atom and volumes by 1% on average. Its competing phases and elements may have used any of our builds. Put on one zero, their energies agreed within 0.13 meV per atom in nine of ten, but about one magnetic run in fifty ended in another state."}, "notes": ["A learned potential took the relaxation's first steps, and DFT finished it. No distortion of lower symmetry was looked for, except any that an order of spins or orbitals brings, so the crystal may be unstable against one.", "The hull is built from a list of measured and predicted phases of these elements, in the same method. Most of those were relaxed by a learned potential and then loosely by DFT, which in a few left the potential's cell as it was.", "In our tests the cohesive energies of 22 transition metals missed by 0.4 eV per atom on average, and a compound carries its elements' errors in proportion.", "The density takes Tc's mass number as 98.", "A label such as O1 counts that element's sites, in the structure's order.", "The formation energy is relative to bcc Ba, fcc Sr (ferromagnetic in r²SCAN, unlike the real metal; the moments lower that metal by about 8 meV per Sr atom), hcp Tc and O₂ molecules.", "Our list of phases has no other structure of this formula, so none was compared.", "Technetium has no stable isotope, so this crystal is radioactive.", "Its gap is called direct or indirect in the zone of the magnetic cell, which is twice as large as the crystal's primitive cell and folds its bands.", "r²SCAN can choose the wrong magnetic order, or give one to a crystal that really has none."], "caution": "Some of these results are doubtful; see the notes after them.", "structure": {"cell": {"a": 3.978, "c": 13.055}, "sites": [["Ba", "2a", 0, 0, 0], ["Sr", "2a", 0, 0, 0.2912], ["Tc", "2a", 0, 0, 0.6494], ["O", "2a", 0, 0, 0.4892], ["O", "2a", 0, 0, 0.8042], ["O", "4b", 0, 0.5, 0.153]], "relaxed_in": "r²SCAN", "before_relaxation": {"source": "a calculated one from the Alexandria database", "space_group": "I4mm", "cell": {"a": 3.952, "c": 13.419}, "sites": [["Ba", "2a", 0, 0, 0], ["Sr", "2a", 0, 0, 0.2954], ["Tc", "2a", 0, 0, 0.6514], ["O", "2a", 0, 0, 0.4886], ["O", "2a", 0, 0, 0.807], ["O", "4b", 0, 0.5, 0.1536]]}}, "values": {"formation_energy_eV_per_atom": -2.585, "energy_above_hull_meV_per_atom": 13, "cohesive_energy_eV_per_atom": 5.65, "band_gap_eV": 1.55, "gap_is_direct": false, "least_direct_gap_eV": 1.95, "density_g_per_cm3": 6.22, "volume_Å3_per_atom": 14.75, "magnetic_order": "antiferromagnetic", "kind_of_order_is_decided_in_this_method": true, "net_moment_μB_per_formula_unit": 0.0, "dimensions_of_bonding": 3, "is_polar": true, "nearest_neighbours_Å": {"Tc–O": 1.99, "Ba–O": 2.56, "Sr–O": 2.58}, "neighbours": {"Ba": "9 O (1 at 2.56 and 8 at 2.82 Å)", "Sr": "9 O (1 at 2.58, 4 at 2.69 and 4 at 2.82 Å)", "Tc": "6 O (4 at 1.99, 1 at 2.02 and 1 at 2.09 Å) [TcO₆ octahedron]", "O1": "1 Tc at 2.09 Å, 1 Sr at 2.58 Å and 4 Ba at 2.82 Å", "O2": "1 Tc at 2.02 Å, 1 Ba at 2.56 Å and 4 Sr at 2.82 Å", "O3": "2 Tc at 1.99 Å (177° apart), 2 Sr at 2.69 Å and 2 Ba at 2.82 Å"}, "shortest_distances_of_other_pairs_Å": {"Sr–Tc": 3.37, "Ba–Tc": 3.42, "Ba–Sr": 3.8, "Ba–Ba": 3.98, "Sr–Sr": 3.98, "Tc–Tc": 3.98}, "lowest_mixture_of_other_formulas": [{"formula": "Ba2TcO4", "space_group": "I4/mmm", "share_of_atoms": 0.5, "formation_energy_eV_per_atom": -2.573, "structure_is_by_analogy": true}, {"formula": "Sr2TcO4", "space_group": "I4/mmm", "share_of_atoms": 0.5, "formation_energy_eV_per_atom": -2.622, "structure_is_from": "the Materials Project"}], "energy_above_that_mixture_meV_per_atom": 13}, "notes_on_the_results": {"notes": ["Through its 9 O, Ba shares faces with 4 Ba, 1 Sr and 4 Tc, edges with 4 Sr, and corners with 4 Ba, 4 Sr and 1 Tc. Through its 9 O, Sr shares faces with 1 Ba, 4 Sr and 4 Tc, edges with 4 Ba, and corners with 4 Ba, 4 Sr and 1 Tc. Through its 6 O, Tc shares faces with 4 Ba and 4 Sr, and corners with 1 Ba, 1 Sr and 4 Tc (Tc–O–Tc 177°).", "Without a U, the gap in r²SCAN of a compound with moments on an open d shell can be several times too narrow."]}, "run_times": {"relaxation_and_ground_state": ["The learned potential PET-MAD, first guess at the structure, which DFT may not use (7 atoms): 9 s on 4 vCPUs (AMD EPYC).", "r²SCAN single point, 8 runs: from 9 s (7 atoms, 200 k-points, light settings) to 42 s (7 atoms, 864 k-points, spin-polarised) on 4 vCPUs (Intel Xeon), summing to 2.7 min.", "r²SCAN single point, 2 runs (14 atoms, spin-polarised): 13 s (144 k-points, light settings) and 15 s (200 k-points) on 16 vCPUs (Intel Xeon).", "r²SCAN relaxation, 2 runs (spin-polarised): 17 s (14 atoms, 48 k-points, 6 steps) and 19 s (7 atoms, 400 k-points, 7 steps) on 16 vCPUs (Intel Xeon).", "r²SCAN single point with band energies, 2 runs (14 atoms, 200 k-points, spin-polarised): 40 s (bands at 60 k-points) and 73 s (bands at 28 k-points) on 16 vCPUs.", "Together these used 59 vCPU-minutes."]}}